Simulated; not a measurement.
{"formula": "Li3CeY2S6", "space_group": "C2/m", "property": "magnetic ground state among collinear orders", "method": {"name": "r²SCAN", "program": "dft", "known_error": "On compounds of Ce, Yb and the actinides in our tests, it told rightly whether a magnet has a net moment or is an antiferromagnet in 29 of 41, and gave moments to 30 of 43 that have no magnetic order. Its competing phases and elements may have used any of our builds. Put on one zero, their energies agreed within 0.13 meV per atom in nine of ten, but about one magnetic run in fifty ended in another state."}, "notes": ["The moments are spins alone, and a site's is that within a sphere whose radius is about 0.4 of its atom's shortest bond.", "r²SCAN leaves the 4f electron of trivalent Ce at the Fermi level, which can make an insulator a metal. A partly filled 4f shell has several states in r²SCAN, and a calculation can end in one that is up to 0.1 eV per atom above the lowest.", "Beside the open 4f shell of trivalent Ce, Eu or Yb, the gap in r²SCAN usually opens at the 4f levels, and was 4 to 8 times too narrow in our tests on five oxides.", "The moment on Ce is the spin alone, without the orbital moment, which opposes the spin and is usually larger."], "caution": "Some of these results are doubtful; see the notes after them.", "values": {"magnetic_order": "ferromagnetic", "kind_of_order_is_decided_in_this_method": false, "net_moment_μB_per_formula_unit": 1.0, "magnetisation_T": 0.046, "site_moments_μB": {"Ce": 0.99}, "list_of_orders": [{"order": "parallel spins", "energy_meV_per_magnetic_atom": 0}, {"order": "spins opposed in all of the Ce–Ce pairs at 6.59 Å and none at 6.89 Å", "energy_meV_per_magnetic_atom": 0.0}, {"order": "spins opposed in none of the Ce–Ce pairs at 6.59 Å and 2/3 at 6.89 Å", "energy_meV_per_magnetic_atom": 0.1}, {"order": "spins opposed in all of the Ce–Ce pairs at 6.59 Å and 2/3 at 6.89 Å", "energy_meV_per_magnetic_atom": 0.2}]}, "structure": {"cell": {"a": 6.883, "b": 11.937, "c": 6.59, "beta": 110.19}, "sites": [["Li", "2a", 0, 0, 0], ["Li", "4g", 0, 0.3266, 0], ["Ce", "2d", 0, 0.5, 0.5], ["Y", "4h", 0, 0.1662, 0.5], ["S", "4i", 0.2397, 0, 0.7524], ["S", "8j", 0.2455, 0.1718, 0.2492]], "relaxed_in": "r²SCAN", "starting_structure": "a calculated one from the Alexandria database"}, "ground_state": {"method": "r²SCAN", "program": "dft", "energy_above_hull_meV_per_atom": 17}, "notes_on_the_results": {"notes": ["By their coarse meshes of k-points, the list's energies can be several meV off.", "The lowest orders that were compared lie within 1 meV per magnetic atom of each other, so in this method the crystal would order only below about 10 K, if at all, unless other pairs of spins couple more strongly.", "The magnetic order is undecided, since the lowest states are too close to rank with confidence. One of them has opposed spins and no net moment, and the values are for another.", "This is the lowest state found from seven collinear starts. The list's distances and energies, per Ce, are from rougher runs with fewer k-points, on the structure relaxed from parallel spins. With the full k-points, and relaxed only where that promised a gain, the best other state lies within 0.1 meV per Ce of it. The list leaves out the state without moments, which lies at +635."]}}